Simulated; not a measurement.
{"step": "Mo(CO)6* → Mo(CO)5* + CO*", "covered_by": "I*, 8 in the cell, or 4.8 a nm²", "face": "tetragonal MoSi₂(112)", "about": "Part of a network of reactions for the thermal atomic layer deposition of MoSi2 on itself. The slab was cut from the crystal at rev-vdW-DF2's lattice (a = 3.215, c = 7.867 Å), and is 8.3 Å thick, with its lowest 57% of atoms held and Si outermost. In rev-vdW-DF2 it had the lowest surface energy of 19 endings of 9 low-index faces that aren't polar, each in its smallest cell, at chemical potentials midway between those of the film's equilibria with its two neighbouring solids. In rev-vdW-DF2's tests of this slab with Cl, CO and an adatom, a finer k-mesh than the energies' moved an energy of adsorption by up to 0.02 eV (1.8%), a wider cell (where the site was the same) by 0.03 eV (2.3%), and more held layers by 0.09 eV (7.4%), where the percentages are of those energies' mean size. Its outer atoms shift off their symmetric places, in patterns that lie within 0.02 eV a cell of one another. The film is taken to be this form of the crystal, though it may grow in another, or be amorphous.", "method": "Plane-wave PAW DFT in our DFT code. rev-vdW-DF2 made the structures and vibrations, from starts that learned potentials proposed, and r²SCAN+rVV10, optB88-vdW and RPBE are single points on those structures. optB88-vdW is close kin to rev-vdW-DF2, so their agreement shows little. RPBE has no dispersion, so it binds large fragments too weakly, to the slab and to each other. A star marks what is adsorbed. Energies are electronic, with no zero-point energy unless they say so. PET-MAD ran with D3 dispersion. The slab is Mo32Si80, with its lowest 64 atoms held, in a cell of 1.65 nm² by 30 Å, with a dipole correction. Its k-mesh is 2×2 shifted for structures and 2×2 shifted for energies, which are extrapolated from a Gaussian smearing of 0.2 eV. Each energy had a search for lower electronic states. rev-vdW-DF2's also tested for a magnet, and the other methods have spin only where it found one. In a bond or a structure the slab's atoms are marked (s) and the layer's (l), and z is from the slab's highest atom under the layer alone. Atoms count as bonded within 1.22 times the sum of their covalent radii plus 0.1 Å, and hollows of different stacking aren't told apart. Wavenumbers are with the slab held still, so by the reduced mass the stretch of a bond to one of its atoms is too low, by up to about half where that atom is much the lighter. The layer is held still too, so the stretch of a heavy atom's bond to one of its light atoms can be several times too low. The layer's copies are spectators, and whatever the equation names is added to them. Every structure has that same count, which stay whole on the slab but are arranged anew, and its energy is taken against the layer alone, as its own search arranged it, which needn't be the lowest way. What is added can squeeze the spectators into the rest of a small cell, which can cost more than on a wide face at this coverage. Only a metal atom that is added, bare or in a complex, may bond to spectators, and not if one of its ligands is their like. Any other bond to one counts as another species, and so as another step. Whether such a layer would form, or last at a process's temperature, isn't tested here. Each reactant and product is at its lowest found, in a cell of its own with the whole layer. But Mo(CO)6* was sought by landing the free molecule, so a lower form may lie behind a barrier. A path may pass through such a form, and the values still count from the given one.", "the_layer_alone_in_rev-vdW-DF2": {"copies_by_their_bonds": {"I to 1 Si": 8}}, "search": "The learned potential PET-MAD began 18 scans and 40 guesses with the bonds half made, tried tops in 96 further arrangements of the spectators, and refined the lowest. DFT tried 2 of its lowest paths, and a lower one may exist. Moves between sites, of the spectators too, are taken to be faster than the step.", "known_errors": ["Against 15 barriers of small molecules on Ru, Rh, Ir and NiAl, derived from measurements (three are those of functionals that match molecular beams, one of them RPBE), the mean absolute error was 0.41 eV (46% of the mean size) in rev-vdW-DF2, 0.50 (55%) in r²SCAN+rVV10, 0.35 (39%) in optB88-vdW and 0.16 (18%) in RPBE. On average rev-vdW-DF2 put the 7 from the gas 0.56 eV (77%) too low, the 5 splittings on the surface 0.29 eV (31%) too low and the 3 recombinations 0.28 eV (22%) too high. In rev-vdW-DF2, 29 differences between them of over 0.2 eV (0.87 on average) were 58% off, and 86% had the right sign. So rev-vdW-DF2 missed our pass mark (0.2 eV and 25%, with differences under 50% off and 85% right in sign). RPBE met it. Trends between faces are barely tested. No measured case had a halogen, a precursor or a large ligand, or was on Mo or a silicide.", "In all 26 whole reactions that were checked against tabulated enthalpies (of metal halides, carbonyls and RuO₄), all four methods put the way from the gaseous precursor to the film too far uphill, by a mean 1.6 to 1.9 eV a molecule (47% to 57% of the mean size). Their spread doesn't show this error, and how it's shared among the steps is unknown.", "That check is of clean faces. Among spectators only two values were checked, water's binding among O on Ru and CO's barrier to burning among O on Rh (with 0.44 of a layer, against the measured 0.5), and the mean absolute error was 0.18 eV (20% of the mean size) in rev-vdW-DF2, 0.33 (37%) in r²SCAN+rVV10, 0.18 (21%) in optB88-vdW and 0.27 (30%) in RPBE. These are too few for a pass.", "A lower arrangement may exist. A fragment that is no step's reactant has seldom had such a start.", "Of 161 random states and tops on covered faces, a search twice as long from another seed found one lower by over 0.1 eV for 29 (18%), by 1.12 eV at most, and only a higher one for 25. It found one for 1 of the 2 that had none.", "In 14 random cases with no spin in the narrower cells, VASP's r²SCAN+rVV10 gave the saddles' heights over their two ends within 0.008 eV of this program's on average (1.0% of their mean size), and 0.04 eV at worst."], "outcome": "The top is a saddle that was converged on DFT's forces, with a negative curvature along its mode. DFT relaxations from its two sides gave the structures before and after it. Those could stop at 0.05 eV/Å, so either may be a shelf and no true minimum.", "top_above_the_reactants_eV": {"covered": {"rev-vdW-DF2": 1.32, "r²SCAN+rVV10": 1.35, "optB88-vdW": 1.34, "RPBE": 1.53, "range": "0.21 eV, 15% of their mean size (0.03 eV without RPBE)"}, "clean": {"rev-vdW-DF2": 0.68, "r²SCAN+rVV10": 0.76, "optB88-vdW": 0.71, "RPBE": 0.82}}, "top_above_the_free_molecule_eV": {"covered": {"rev-vdW-DF2": 0.95, "r²SCAN+rVV10": 0.77, "optB88-vdW": 0.82, "RPBE": 2.21, "range": "1.44 eV, 121% of their mean size (0.18 eV without RPBE)", "signs": "agree"}, "clean": {"rev-vdW-DF2": 0.14, "r²SCAN+rVV10": 0.14, "optB88-vdW": 0.07, "RPBE": 1.83}}, "rise_of_the_top_from_the_clean_face_eV": {"rev-vdW-DF2": 0.81, "r²SCAN+rVV10": 0.63, "optB88-vdW": 0.75, "RPBE": 0.38, "range": "0.43 eV, 67% of their mean size (0.18 eV without RPBE)", "signs": "agree"}, "rates": {"about": "By transition-state theory, at kT/h over the highest in free energy of the top and the two sides, with no tunnelling, diffusion or count of equivalent paths. Where two fragments meet, a constant is per site, and is to be multiplied by both coverages. The adsorbate's atoms vibrate harmonically on a rigid slab, with imaginary modes and those under 50 cm⁻¹ raised to that, which understates the entropy of what is loosely bound. They leave out the layer's own vibrations and the entropy of its arrangements. The products apart have no energy here, so no rise to them is counted.", "°C": [200, 300, 400], "forward": {"rev-vdW-DF2_zero_point_change_to_the_top_eV": -0.03, "rev-vdW-DF2_prefactor_over_the_top_at_300_°C_per_s": "1.5e+12", "log10_rate_constant_per_s": {"rev-vdW-DF2": [-1.6, 0.8, 2.5], "r²SCAN+rVV10": [-1.9, 0.6, 2.3], "optB88-vdW": [-1.8, 0.6, 2.4], "RPBE": [-3.9, -1.1, 0.9], "range": [2.3, 1.9, 1.6], "range_without_RPBE": [0.3, 0.2, 0.2]}}, "from_the_gas": {"about": "Of an ideal gas that is trapped at every collision, and then either leaves or takes this step, on 15 sites a nm². It assumes a free way to where the path begins, which may be a ready hole in the layer, so the real chance may be orders of magnitude lower.", "collisions_per_site_and_s_at_10_Pa": [5000.0, 4500.0, 4200.0], "log10_chance_per_collision_if_the_way_in_is_free": {"rev-vdW-DF2": [-15.0, -13.1, -11.7], "r²SCAN+rVV10": [-13.1, -11.5, -10.3], "optB88-vdW": [-13.7, -12.0, -10.7], "RPBE": [-28.4, -24.2, -21.1], "range": [15.3, 12.7, 10.8], "range_without_RPBE": [1.9, 1.6, 1.4]}}}, "in_rev-vdW-DF2": {"apart": {"Mo(CO)6*": "it lies clear of the slab"}, "along_the_path": {"before": {"eV_against_the_top_on_the_structures_mesh": -0.3, "parting_Mo1–O7_Å": 2.23, "bonded": "C to 1 Si"}, "top": {"eV_against_the_top_on_the_structures_mesh": 0.0, "parting_Mo1–O7_Å": 2.92, "bonded": "C to 1 Si"}, "after": {"eV_against_the_top_on_the_structures_mesh": -0.33, "parting_Mo1–O7_Å": 3.93, "bonded": "C to 1 Si; Mo to a spectator's I"}}, "at_the_top": {"bonds_to_the_slab_Å": {"C6–Si(s)": [1.86]}, "own_bonds_Å": {"Mo1–C2": 2.05, "C2–O3": 1.15, "Mo1–C4": 2.06, "C4–O5": 1.15, "C6–O7": 1.16, "Mo1–C8": 2.06, "C8–O9": 1.15, "Mo1–C10": 2.05, "C10–O11": 1.15, "Mo1–C12": 1.94, "C12–O13": 1.16}, "bader_charge_e": -0.63, "bader_charges_e": {"Mo1": 1.35, "C2": 0.83, "O3": -1.12, "C4": 0.86, "O5": -1.11, "C6": 0.53, "O7": -1.11, "C8": 0.84, "O9": -1.11, "C10": 0.83, "O11": -1.12, "C12": 0.82, "O13": -1.11}, "work_function_eV": {"the_layer_alone": 5.38, "with_it": 5.81}, "wavenumbers_cm-1": "41i 16 27 34 39 48 60 63 66 78 83 86 88 91 111 292 332 338 358 362 374 380 381 401 408 465 489 515 532 537 582 584 614 1910 1943 1944 1947 1982 2053", "to_the_nearest_spectators_Å": ["O7–I(l) 3.44", "O7–I(l) 3.58", "Mo1–I(l) 3.71"], "structure_Å": "Mo1 0.00 0.00 5.04; C2 -1.36 1.47 4.59; O3 -2.13 2.31 4.44; C4 1.42 1.46 5.35; O5 2.18 2.28 5.61; C6 0.53 0.69 1.23; O7 0.69 0.91 2.35; C8 1.35 -1.40 5.70; O9 2.09 -2.15 6.18; C10 -1.46 -1.43 4.86; O11 -2.31 -2.21 4.85; C12 -0.55 0.19 6.88; O13 -0.88 0.31 7.99; Si(s) 0.17 0.15 -0.51; I(l) 0.83 4.35 2.50; I(l) 4.26 0.81 2.52; I(l) 0.90 -2.55 2.50"}}, "notes": ["Mo(CO)6* is bound differently on the clean face (Mo to 1 Si; C to 2 Si; O to 1 Si), so the two faces' values are of unlike states.", "The two faces' tops are bound in unlike ways, so their difference includes a change of path.", "In RPBE the reactant lies above the free molecule at this structure, so barriers and rates from that state mean little there."], "doubts": ["Some of these results are doubtful; see the notes after them."], "notes_on_the_results": {"doubts": ["In rev-vdW-DF2 1 of 4 starts of Mo(CO)6* on the clean face didn't stay as they were. The lowest of those became Mo(CO)5* + CO*, 0.20 eV below the given state, which may be short-lived."]}, "run_times": ["a search for a fragment's layers with the learned potential PET-MAD (132 atoms): 2,333 s on 16 vCPUs (AMD EPYC).", "anneals by molecular dynamics, and relaxations with a learned potential, and not DFT (120 atoms): 35 s on one shared H100.", "relaxations with a learned potential, and not DFT (120 atoms): 1 s on one shared H100.", "rev-vdW-DF2 relaxation of a slab in our DFT code, 4 runs (120 atoms): 101 to 237 s each on 16 vCPUs (AMD EPYC, Intel Xeon).", "rev-vdW-DF2 single point on a slab in our DFT code, with a search for lower electronic states, 4 runs (120 to 133 atoms): 49 to 332 s each on 16 vCPUs (AMD EPYC, Intel Xeon).", "a search for a fragment's poses with the learned potential PET-MAD (125 atoms): 2,367 s on 16 vCPUs (AMD EPYC).", "a search for a step's saddles with the learned potential PET-MAD, 2 runs (125 to 133 atoms): 2,183 to 3,862 s each on 16 vCPUs (AMD EPYC).", "a search for a fragment's poses among spectators with the learned potential PET-MAD (133 atoms): 1,371 s on 16 vCPUs (Intel Xeon).", "rev-vdW-DF2 search for a saddle and its ends in our DFT code, with the learned potential PET-MAD choosing the steps (133 atoms): 2,047 s on 16 vCPUs (AMD EPYC).", "r²SCAN+rVV10 single point on a slab in our DFT code, with a search for lower electronic states, 2 runs (120 to 133 atoms): 429 to 554 s each on 16 vCPUs (Intel Xeon).", "optB88-vdW single point on a slab in our DFT code, with a search for lower electronic states, 2 runs (120 to 133 atoms): 50 to 124 s each on 16 vCPUs (AMD EPYC, Intel Xeon).", "RPBE single point on a slab in our DFT code, with a search for lower electronic states, 2 runs (120 to 133 atoms): 70 to 138 s each on 16 vCPUs (Intel Xeon).", "rev-vdW-DF2 force constants of an adsorbate by finite differences in our DFT code, 3 runs (133 atoms): 690 to 1,034 s each on 16 vCPUs (AMD EPYC)."]}